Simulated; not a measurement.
{"formula": "Cs2HfF6", "space_group": "P-3m1", "property": "point defect", "of": {"defect": "Al on Hf's site"}, "method": {"name": "HSE06 supercell at one k-point, with the atoms held where r²SCAN left them after a search in PBEsol, and corrected for its size", "program": "VASP 6.6.1, with our DFT code for the band gap and the permittivities, and pydefect 0.10.1 for the correction", "known_error": "Only two deep acceptors' levels were checked, which were 0.06 and 0.13 eV deeper than measured; it binds localised holes less deeply than our study in r²SCAN, by up to 2 eV in the widest gaps."}, "notes": ["Charges from +1 to −1 were calculated, in a supercell of 54 atoms whose images lie 10.0 Å apart. There, at one mean-value k-point, away from Γ, VASP relaxed ten defect structures with PBEsol, and then, with r²SCAN, the best at each charge that the defect held. A relaxation stops, often at its first step in the second functional, once it is predicted to gain under 4 meV more in the first or 8 meV in the second, and that gain is counted. One that runs out of steps may have up to 50 meV left. The size correction (after Kumagai and Oba) uses a static permittivity of 7.2 to 7.5 by axis.", "Only the nearest neighbours are listed, so longer bonds may be left out.", "The remaining notes are on the crystal's structure and ground state.", "The gap of a halide in r²SCAN is typically 25 to 35% too narrow, by our tests."], "caution": "Some of these results are doubtful; see the notes after them.", "values": {"host_band_gap_eV": 9.58, "stable_charges": [0, -1], "further_charges_may_be_stable": true, "transition_levels": [{"charges": "0/-1", "above_valence_band_eV": 2.32, "below_conduction_band_eV": 7.26}]}, "structure": {"cell": {"a": 6.382, "c": 4.982}, "sites": [["Cs", "2d", "1/3", "2/3", 0.3033], ["Hf", "1a", 0, 0, 0], ["F", "6i", 0.1514, 0.8486, 0.7778]], "relaxed_in": "r²SCAN", "starting_structure": "a measured one from the Crystallography Open Database"}, "ground_state": {"method": "r²SCAN", "program": "our DFT code", "energy_above_hull_meV_per_atom": 0, "magnetic_order": "none"}, "notes_on_the_results": {"notes": ["VASP then ran HSE06 on three of the defect's structures and on the perfect cell, with the atoms held. Those are the states that were stable in r²SCAN or might become so, and the hybrid hasn't tested any other charge. The valence-band top is the perfect cell's highest level, moved by r²SCAN's step from its k-point to the true top, and the gap of 9.6 eV is HSE06's by our DFT code. These values leave out spin–orbit coupling, which narrows the ground state's gap by 0.06 eV.", "As the Fermi level rises through the gap, the defect's charge goes from 0 to −1. (0/−1) lies 2.32 eV above the valence-band top and 7.26 eV below the conduction-band bottom. No positive state was found to be stable in the gap (but no starting structure put a second hole into the first one's distortion).", "Counting from the valence-band top, the study from r²SCAN's energies, in the same gap, has (0/−1) at 3.89 eV. That study's energy at a charge of 0 isn't plain r²SCAN's, whose self-interaction tends to spread a carrier. The trapped hole's energy is taken from its orbital, as calculated in the same structure without that carrier.", "At a charge of −1, it has 6 F at 1.84 Å, where Hf had 6 F at 2.01 Å. At a charge of 0, with one unpaired electron and 98% of the atoms' spin on two F, it has 6 F at 1.76 to 1.92 Å, where Hf had 6 F at 2.01 Å, and lies 0.3 Å off the site.", "At a charge of 0, HSE06 leaves a force of 0.7 eV/Å, net of any in the perfect cell, on an atom, so that state might gain up to some tenths of an eV by relaxing. With self-interaction taken out, the study in r²SCAN traps a hole 3.89 eV from the valence-band top, at a charge of 0. Methods can differ by half an eV or more on such a carrier, even on one structure.", "HSE06 often makes so wide a gap too narrow, by a few tenths of an eV or, in the widest, by over 2 eV, so levels may lie further from one edge or both than is given, and one just inside the true gap may be missed.", "The remaining notes are on the crystal's structure and ground state.", "Learned potentials relaxed some other structures of this formula and put them higher, and DFT didn't calculate them, so one may still be lower."]}, "run_times": {"this_property": ["Our DFT code, r²SCAN single point (9 atoms, 60 k-points): 3 s on 4 vCPUs (Intel Xeon Platinum 8488C).", "Our DFT code, HSE06 single point with band energies (9 atoms, 36 k-points, bands at 2 k-points): 36 s on 16 vCPUs (Intel Xeon).", "Our DFT code, r²SCAN single point with band energies (9 atoms, 150 k-points, bands at 4 k-points): 8 s on 4 vCPUs (Intel Xeon 6975P-C).", "Our DFT code, r²SCAN DFPT Γ-point phonons, permittivity and Born charges with their ground state (9 atoms, 60 k-points, further k-points of its own for the field's response): 32 s on 4 vCPUs (AMD EPYC).", "pydefect, finite-size charge corrections, 16 runs: 2 to 4 s each on 4 vCPUs, summing to 43 s.", "Its runs, timed or not, include those on the perfect crystal, and the semilocal search for the defect's structures."]}}